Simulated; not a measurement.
{"formula": "C12H17NO4", "space_group": "P-1", "property": "relaxed structure and formation energy", "method": {"name": "r²SCAN+rVV10", "program": "dft", "known_error": "On molecular and organic crystals with hydrogen in our tests, none with a Hubbard U, it put 14 formation energies 0.1 eV per atom below their measured enthalpies, and made volumes 5% too small, on average. Its competing phases and elements may have used any of our builds. Put on one zero, their energies agreed within 0.13 meV per atom in nine of ten, but about one magnetic run in fifty ended in another state."}, "notes": ["The hull is built from a list of measured and predicted phases of these elements, in the same method. Most of those were relaxed by a learned potential and then loosely by DFT, which in a few left the potential's cell as it was.", "The formation energy leaves out zero-point energy, which matters with so much hydrogen, and in our tests those of compounds rich in N–H bonds lay 0.06 to 0.19 eV per atom below their measured enthalpies.", "The cohesive energy is relative to free atoms, and not to free molecules.", "An organic compound can lie far above the hull and still keep, since its bonds change only over high barriers.", "The groups are judged by their atoms' distances, and leave out bonds to metals.", "A label such as C1 counts that element's sites, in the structure's order.", "The formation energy is relative to graphite, H₂ molecules, O₂ molecules and N₂ molecules.", "Our list of phases has no other structure of this formula, so none was compared.", "In a crystal of molecules, the gap in r²SCAN+rVV10 was typically 35 to 45% narrower than by G₀W₀ in our tests."], "values": {"formation_energy_eV_per_atom": -0.303, "energy_above_hull_meV_per_atom": 175, "cohesive_energy_eV_per_atom": 4.67, "band_gap_eV": 2.48, "gap_is_direct": false, "least_direct_gap_eV": 2.5, "density_g_per_cm3": 1.38, "volume_Å3_per_atom": 8.47, "magnetic_order": "none", "covalent_groups_of_non_metals_per_formula_unit": {"C12H17NO4": 1}, "dimensions_of_bonding": 0, "is_polar": false, "nearest_neighbours_Å": {"H–O": 0.97, "H–N": 1.02, "C–H": 1.09, "C–N": 1.3, "C–O": 1.3, "C–C": 1.38}, "neighbours": {"C1, C11 and C12": "2 H at 1.09 to 1.10 Å (107 to 109° apart), 1 O at 1.41 Å and 1 C at 1.52 to 1.53 Å (O–C–C 109 to 110°)", "C2, C5 and C9": "1 H at 1.09 Å and 2 C at 1.38 to 1.41 Å (C–C–C 121 to 123°)", "C3 and C6": "3 C at 1.38 to 1.50 Å", "C4": "1 H at 1.09 Å, 1 N at 1.30 Å and 1 C at 1.42 Å (N–C–C 124°)", "C7": "1 N at 1.46 Å and 3 C (1 at 1.52 and 2 at 1.53 Å)", "C8": "3 H at 1.09 Å and 1 C at 1.50 Å", "C10": "1 O at 1.30 Å and 2 C at 1.41 and 1.43 Å", "H1, H2, H3, H4, H5, H6, H7, H9, H10, H12, H13, H14 and H17": "1 C at 1.09 to 1.10 Å", "H8": "1 O at 0.97 Å, facing 1 O at 1.79 Å (O–H···O 160°)", "H11": "1 N at 1.02 Å, facing 1 O at 1.89 Å (N–H···O 131°)", "H15 and H16": "1 O at 0.99 to 1.00 Å, facing 1 O at 1.58 to 1.65 Å (O–H···O 169 to 178°)", "O1, O2 and O4": "1 H at 0.97 to 1.00 Å and 1 C at 1.41 Å", "O3": "1 C at 1.30 Å", "N": "1 H at 1.02 Å and 2 C at 1.30 and 1.46 Å (C–N–C 126°)"}, "lowest_mixture_of_other_formulas": [{"formula": "C", "share_of_atoms": 0.309}, {"formula": "H2O", "space_group": "R-3", "share_of_atoms": 0.265, "formation_energy_eV_per_atom": -1.067, "structure_is_from": "the Materials Project"}, {"formula": "CH4", "space_group": "I-43m", "share_of_atoms": 0.221, "formation_energy_eV_per_atom": -0.258, "structure_is_from": "the Materials Project"}, {"formula": "NH3·H2O", "space_group": "Pbca", "share_of_atoms": 0.206, "formation_energy_eV_per_atom": -0.675}], "energy_above_that_mixture_meV_per_atom": 175}, "structure": {"cell": {"a": 6.52, "b": 8.429, "c": 10.984, "alpha": 85.9, "beta": 77.54, "gamma": 77.86}, "sites": [["C", "2i", -0.0131, 0.2284, 0.3764], ["C", "2i", 0.0765, 0.8037, 0.1633], ["C", "2i", 0.0901, 0.7758, 0.0394], ["C", "2i", 0.0861, 0.2087, 0.6171], ["C", "2i", 0.0742, 0.2905, 0.9898], ["C", "2i", 0.0961, 0.2292, 0.7426], ["C", "2i", 0.2117, 0.2377, 0.3901], ["C", "2i", 0.2691, 0.8149, 0.9385], ["C", "2i", 0.2465, 0.3225, 0.9011], ["C", "2i", 0.2668, 0.2904, 0.774], ["C", "2i", 0.2769, 0.3887, 0.3207], ["C", "2i", 0.3716, 0.0844, 0.3399], ["H", "2i", -0.0112, 0.23, 0.276], ["H", "2i", 0.0456, 0.8413, 0.3998], ["H", "2i", 0.0533, 0.8865, 0.5839], ["H", "2i", 0.063, 0.3193, 0.0861], ["H", "2i", 0.2027, 0.8495, 0.1916], ["H", "2i", 0.1587, 0.4952, 0.3578], ["H", "2i", 0.2114, 0.9203, 0.8819], ["H", "2i", 0.2998, 0.6403, 0.5835], ["H", "2i", 0.3375, 0.7144, 0.8749], ["H", "2i", 0.275, 0.3792, 0.2216], ["H", "2i", 0.3385, 0.3024, 0.5398], ["H", "2i", 0.3965, 0.844, 0.9778], ["H", "2i", 0.3701, 0.3739, 0.9266], ["H", "2i", 0.3687, 0.0767, 0.2406], ["H", "2i", 0.4093, 0.8499, 0.3747], ["H", "2i", 0.4979, 0.486, 0.6798], ["H", "2i", 0.4666, 0.9042, 0.6535], ["O", "2i", 0.1614, 0.6383, 0.5644], ["O", "2i", 0.3109, 0.9492, 0.4102], ["O", "2i", 0.4313, 0.3148, 0.6895], ["O", "2i", 0.4834, 0.3992, 0.3357], ["N", "2i", 0.2198, 0.2515, 0.5209]], "relaxed_in": "r²SCAN+rVV10", "before_relaxation": {"source": "a measured one from the Crystallography Open Database", "space_group": "P-1", "cell": {"a": 6.75, "b": 8.504, "c": 11.129, "alpha": 87.58, "beta": 77.19, "gamma": 79.21}, "sites": [["C", "2i", 0.0083, 0.2226, 0.3687], ["C", "2i", 0.0658, 0.7916, 0.1683], ["C", "2i", 0.0709, 0.768, 0.0465], ["C", "2i", 0.0866, 0.2171, 0.6128], ["C", "2i", 0.0955, 0.2906, 0.9794], ["C", "2i", 0.0998, 0.2383, 0.737], ["C", "2i", 0.221, 0.2339, 0.3882], ["C", "2i", 0.2462, 0.8029, 0.945], ["C", "2i", 0.2599, 0.3188, 0.8907], ["C", "2i", 0.2701, 0.2928, 0.7653], ["C", "2i", 0.2936, 0.3807, 0.3217], ["C", "2i", 0.3749, 0.0817, 0.3408], ["H", "2i", 0.0131, 0.2147, 0.2814], ["H", "2i", 0.0246, 0.8244, 0.4009], ["H", "2i", 0.0351, 0.8725, 0.591], ["H", "2i", 0.0938, 0.3112, 0.061], ["H", "2i", 0.1752, 0.8284, 0.1891], ["H", "2i", 0.1929, 0.4762, 0.3499], ["H", "2i", 0.1954, 0.8887, 0.8946], ["H", "2i", 0.2485, 0.646, 0.5922], ["H", "2i", 0.304, 0.7089, 0.8952], ["H", "2i", 0.3066, 0.3704, 0.2337], ["H", "2i", 0.321, 0.2878, 0.5359], ["H", "2i", 0.3509, 0.8331, 0.9804], ["H", "2i", 0.3673, 0.356, 0.9135], ["H", "2i", 0.3852, 0.0693, 0.2533], ["H", "2i", 0.3861, 0.8673, 0.381], ["H", "2i", 0.4756, 0.5273, 0.6897], ["H", "2i", 0.4894, 0.9114, 0.6465], ["O", "2i", 0.1335, 0.6402, 0.5819], ["O", "2i", 0.305, 0.9497, 0.4057], ["O", "2i", 0.4282, 0.3169, 0.6793], ["O", "2i", 0.4855, 0.394, 0.346], ["N", "2i", 0.22, 0.2521, 0.5187]]}}, "measured": ["Measured at an unlisted temperature: a = 6.750 Å, b = 8.504 Å, c = 11.129 Å, α = 87.58°, β = 77.19° and γ = 79.21° (Acta Crystallographica E, 2010; COD 2224680). The relaxed volume is 5.9% smaller. In the measured cell, the relaxed fractional coordinates put every atom but H within 0.24 Å of its measured place, and every H within 0.37 Å. A measured place of H is often rough, above all where it was found with X-rays, which hardly see H and put it too near the atom that it is bonded to."], "notes_on_the_results": {"notes": ["DFT reaches this structure both by itself and after a learned potential has taken the relaxation's first steps. No distortion of lower symmetry was looked for, except any that an order of spins or orbitals brings, so the crystal may be unstable against one.", "Its volume ends 6% smaller than in the measured structure from which it began. The calculation leaves out thermal and zero-point expansion.", "The strongest bonds, judged by their lengths, form separate C₁₂H₁₇O₄N groups, and the shortest contact between those is H–O at 1.58 Å. Between atoms other than H it is O–O at 2.57 Å.", "No moments survive from a start with parallel spins.", "The band gap is indirect, from a point near k = (0.08, 0.26, −0.17) to the zone-boundary point k = (0.5, 0.5, 0). The least direct gap lies at a point near k = (0, 0.2, −0.3). Here k is in the reciprocal axes of the conventional cell."]}, "run_times": {"relaxation_and_ground_state": ["The learned potential PET-MAD, first guess at the structure, which DFT may not use (68 atoms): 24 s on 4 vCPUs (Intel Xeon).", "r²SCAN+rVV10 single point, 2 runs (68 atoms, 18 k-points, spin-polarised): 18 to 22 s each on 16 vCPUs (Intel Xeon).", "r²SCAN+rVV10 relaxation, 4 runs (68 atoms): from 8 s (12 k-points, 6 steps) to 50 s (18 k-points, 15 steps) on 16 vCPUs, summing to 2.3 min.", "r²SCAN+rVV10 single point with band energies, 2 runs (68 atoms, 18 k-points): 34 s (bands at 60 k-points) and 35 s (bands at 94 k-points) on 16 vCPUs (Intel Xeon).", "Together these used 67 vCPU-minutes."]}}